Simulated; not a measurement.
{"material": "HfO2 with Mg on 6.25% of the cation sites and W on 6.25% of the cation sites, stress-free", "series": ["Fluorite oxides with 2 Mg on cation sites and 2 W on cation sites, in a cell of 32 formula units, stress-free: the host changes", "HfO2 with n Mg on cation sites and n W on cation sites, in a cell of 32 formula units, stress-free: the number n changes", "HfO2 with 2 X on cation sites and 2 W on cation sites, in a cell of 32 formula units, stress-free: the element X changes"], "method": "Plane-wave PAW DFT in our DFT code, with static nuclei, in a neutral periodic cell of 32 formula units, Hf28Mg2W2O64. Structures were searched with the learned potential PET-MAD, which also proposed the steps, and relaxed on r²SCAN+rVV10's forces at the k-point (¼, ¼, ¼). Values in r²SCAN, PBEsol and LDA are each relaxed again in that functional, on its own lattice, and HSE06's are single points on the r²SCAN+rVV10 structures. Energies, gaps and charges are taken on four k-points that include Γ, after a search for lower electronic states, which also tries spin in the main method, and in the others if the gap is narrow. A gap is between the last filled and the first empty level there, a defect's included. The smooth cutoff is centred at 570 eV, or 510 eV in HSE06. The cell's edges are free and its angles held, but for the monoclinic phase's own. The polar phase's long axis is a, its polar and spacer layers alternate along b, and its polar axis is c. Space groups are those of the pure oxides. Each phase was tested for a plateau by relaxing its atoms further, towards 0.001 eV/Å, and then its cell if they moved, and any fall of over 0.5 meV per formula unit was kept. The cations are in one fixed quasi-random arrangement. Coordinations are Hoppe's effective ones, with their weighted bond lengths. The search for the tetragonal phase leans against forms in which Hf and Zr lose their eighth bond, and of two searches for a sevenfold phase, one that keeps it whole is preferred to one that half collapses. Two cells' levels are lined up by the mean electrostatic potential at their O atoms. There is no vibrational, surface or interface energy.", "known_errors": ["The checks against measurements give mean differences, for r²SCAN+rVV10 unless another method is named. Our marks were set beforehand. A value's is in brackets, and changes between compositions or stresses have to be within 50% of their size, with 80% going the right way.", "The polar phase's lattice constants, against measured ones of HfO2 with Ce, Y or Zr and of ZrO2: 0.6% off on 16 values (mark 1%). This met our marks.", "The HSE06 gap, against a film of Hf0.5Zr0.5O2: 6% too high on 1 value (mark 10%). This met our marks.", "The tetragonal phase's energy over the monoclinic's at 0 K, against the heats of that change in hot HfO2 and ZrO2: 28% too high on 2 values (mark 30%); the change is 98% off. This missed our marks.", "Whether the dopants with which one lab found a high remanent polarisation (Y, La, Sr, Ba, Nd, Sm and Er) favour polar over monoclinic HfO2, at 6.25%, more than those with a low one (Al, Ga, In, Mg, Co and Ni): 42 of 42 pairs go the right way. This met our marks. The order within either group wasn't tested.", "Which way HfO2's phases move with more Y, Sr, Ba, Mg or Ce, against experiment: 5 of 6 go the right way. This met our marks. The wrong one is Mg's.", "Other dopants weren't checked, nor the effects of vacancies or strain.", "VASP's r²SCAN+rVV10 differs by 6% on 23 energies (of 36 meV per formula unit on average).", "In undoped crystals, on 33 energies (of 47 meV per formula unit on average), the differences from the RPA are 6% for r²SCAN+rVV10, 33% for r²SCAN, 13% for PBEsol, 35% for LDA and 50% for HSE06.", "A doped cell's stress-free phases are searched twice, the second time harder. So a lower form may remain.", "Another quasi-random arrangement of the dopants changed 84 energies between phases by 24% on average, and 28 meV per formula unit at most."], "doubts": ["Some of these results are doubtful; see the notes after them."], "energy_over_the_polar_phase_meV_per_formula_unit": {"monoclinic (P2₁/c)": {"r²SCAN+rVV10": -38.8, "r²SCAN": -55.0, "PBEsol": -54.5, "LDA": -44.1, "HSE06": -62.5, "methods_agree_on_the_sign": "yes"}, "antipolar orthorhombic (Pbca)": {"r²SCAN+rVV10": -13.2, "r²SCAN": -8.4, "PBEsol": -10.9, "LDA": -13.2, "HSE06": -5.0, "methods_agree_on_the_sign": "yes"}, "tetragonal (P4₂/nmc)": {"r²SCAN+rVV10": 41.2, "PBEsol": 38.5, "LDA": 42.0, "HSE06": 27.2, "methods_agree_on_the_sign": "yes among these, but there is no value in r²SCAN"}, "non-polar orthorhombic (Pbcn)": {"r²SCAN+rVV10": 36.6, "r²SCAN": -6.8, "PBEsol": 35.2, "LDA": 94.2, "HSE06": -29.3, "methods_agree_on_the_sign": "no"}}, "lowest_of_these": {"r²SCAN+rVV10": "monoclinic", "r²SCAN": "monoclinic", "PBEsol": "monoclinic", "LDA": "monoclinic", "HSE06": "monoclinic"}, "r²SCAN+rVV10_over_the_polar_phase_in_two_other_quasi_random_arrangements_searched_once_meV_per_formula_unit": [{"monoclinic": -51.9, "antipolar": -16.7, "tetragonal": 10.1, "Pbcn": 19.5}, {"monoclinic": -34.2, "antipolar": -16.6, "tetragonal": 44.0, "Pbcn": 25.8}], "changes": {"from": "HfO2, stress-free", "the monoclinic (P2₁/c) phase's energy over the polar phase's, in meV per formula unit": {"r²SCAN+rVV10": 5.4, "r²SCAN": 6.7, "PBEsol": 6.3, "LDA": 5.5, "HSE06": 6.8, "methods_agree_on_the_sign": "yes"}, "the antipolar orthorhombic (Pbca) phase's energy over the polar phase's, in meV per formula unit": {"r²SCAN+rVV10": 6.6, "r²SCAN": 7.6, "PBEsol": 5.8, "LDA": 5.4, "HSE06": 8.4, "methods_agree_on_the_sign": "yes"}, "the tetragonal (P4₂/nmc) phase's energy over the polar phase's, in meV per formula unit": {"r²SCAN+rVV10": -40.1, "PBEsol": -36.8, "LDA": -26.3, "HSE06": -50.0, "methods_agree_on_the_sign": "yes among these, but there is no value in r²SCAN"}, "the non-polar orthorhombic (Pbcn) phase's energy over the polar phase's, in meV per formula unit": {"r²SCAN+rVV10": -29.3, "r²SCAN": -27.2, "PBEsol": -27.4, "LDA": -28.8, "HSE06": -25.2, "methods_agree_on_the_sign": "yes"}, "the polar phase's gap, in eV": {"r²SCAN+rVV10": -2.1, "r²SCAN": -2.07, "PBEsol": -1.85, "LDA": -1.87, "HSE06": -2.2, "methods_agree_on_the_sign": "yes"}, "the polar phase's last filled and first empty levels, in eV": {"HSE06": [0.16, -2.04]}}, "phases": {"polar orthorhombic (Pca2₁)": {"search": "PET-MAD relaxed 51 starts, of which 51 kept this phase, and r²SCAN+rVV10 refined 2.", "r²SCAN+rVV10": {"a_b_c_A": [5.223, 4.996, 5.032], "volume_per_cation_site_A3": 32.83, "by_element": {"Mg": {"coordination": 6.1, "bond_A": 2.136, "bader_charge_e": 1.77}, "Hf": {"coordination": 6.7, "bond_A": 2.125, "bader_charge_e": 2.73}, "W": {"coordination": 6.4, "bond_A": 1.97, "bader_charge_e": 3.14}, "O": {"coordination": 3.3, "bond_A": 2.109, "bader_charge_e": -1.35}}, "mean_anion_shifts_from_fluorite_A": {"tetragonal_along_a": 0.357, "polar_along_c": 0.276, "antipolar_along_c": 0.285}, "rms_shift_from_the_pure_phase_A": 0.09}, "r²SCAN": {"a_b_c_A": [5.243, 5.009, 5.048]}, "PBEsol": {"a_b_c_A": [5.221, 4.998, 5.032]}, "LDA": {"a_b_c_A": [5.172, 4.957, 4.986]}, "gap_eV": {"r²SCAN+rVV10": 2.88, "r²SCAN": 2.91, "PBEsol": 2.53, "LDA": 2.5, "HSE06": 3.94}}, "monoclinic (P2₁/c)": {"search": "PET-MAD relaxed 51 starts, of which 51 kept this phase, and r²SCAN+rVV10 refined 2.", "r²SCAN+rVV10": {"a_b_c_A": [5.247, 5.075, 5.16], "angles_deg": [90.0, 90.0, 99.2], "volume_per_cation_site_A3": 33.91, "by_element": {"Mg": {"coordination": 5.6, "bond_A": 2.107, "bader_charge_e": 1.77}, "Hf": {"coordination": 6.6, "bond_A": 2.12, "bader_charge_e": 2.72}, "W": {"coordination": 6.4, "bond_A": 1.971, "bader_charge_e": 3.14}, "O": {"coordination": 3.3, "bond_A": 2.108, "bader_charge_e": -1.34}}}, "r²SCAN": {"a_b_c_A": [5.283, 5.099, 5.157], "angles_deg": [90.0, 90.0, 99.3]}, "PBEsol": {"a_b_c_A": [5.257, 5.083, 5.155], "angles_deg": [90.0, 90.0, 99.5]}, "LDA": {"a_b_c_A": [5.199, 5.034, 5.12], "angles_deg": [90.0, 90.0, 99.5]}, "gap_eV": {"r²SCAN+rVV10": 2.79, "r²SCAN": 2.78, "PBEsol": 2.43, "LDA": 2.43, "HSE06": 3.82}, "last_filled_and_first_empty_levels'_shifts_from_the_polar_phase_eV": {"HSE06": [0.02, -0.09]}}, "antipolar orthorhombic (Pbca)": {"search": "PET-MAD relaxed 51 starts, of which 51 kept this phase, and r²SCAN+rVV10 refined 2.", "r²SCAN+rVV10": {"a_b_c_A": [5.2, 4.972, 5.036], "volume_per_cation_site_A3": 32.54, "by_element": {"Mg": {"coordination": 6.4, "bond_A": 2.163, "bader_charge_e": 1.78}, "Hf": {"coordination": 6.7, "bond_A": 2.128, "bader_charge_e": 2.73}, "W": {"coordination": 6.6, "bond_A": 1.981, "bader_charge_e": 3.15}, "O": {"coordination": 3.4, "bond_A": 2.113, "bader_charge_e": -1.35}}}, "r²SCAN": {"a_b_c_A": [5.21, 4.987, 5.051]}, "PBEsol": {"a_b_c_A": [5.199, 4.973, 5.036]}, "LDA": {"a_b_c_A": [5.158, 4.93, 4.99]}, "gap_eV": {"r²SCAN+rVV10": 2.89, "r²SCAN": 2.9, "PBEsol": 2.54, "LDA": 2.53, "HSE06": 3.95}, "last_filled_and_first_empty_levels'_shifts_from_the_polar_phase_eV": {"HSE06": [-0.1, -0.09]}}, "tetragonal (P4₂/nmc)": {"search": "PET-MAD relaxed 67 starts, of which 50 kept this phase, and r²SCAN+rVV10 refined 11.", "r²SCAN+rVV10": {"a_b_c_A": [5.226, 5.048, 5.039], "volume_per_cation_site_A3": 33.23, "by_element": {"Mg": {"coordination": 5.4, "bond_A": 2.104, "bader_charge_e": 1.77}, "Hf": {"coordination": 6.4, "bond_A": 2.123, "bader_charge_e": 2.73}, "W": {"coordination": 5.1, "bond_A": 1.88, "bader_charge_e": 3.14}, "O": {"coordination": 3.1, "bond_A": 2.094, "bader_charge_e": -1.35}}, "rms_shift_from_the_pure_phase_A": 0.27, "share_of_Hf_and_Zr_with_eight_bonds_of_those_that_vacancies_allow": 0.54}, "PBEsol": {"a_b_c_A": [5.218, 5.05, 5.04]}, "LDA": {"a_b_c_A": [5.134, 5.008, 4.999]}, "gap_eV": {"r²SCAN+rVV10": 3.28, "PBEsol": 2.92, "LDA": 2.78, "HSE06": 4.35}, "last_filled_and_first_empty_levels'_shifts_from_the_polar_phase_eV": {"HSE06": [-0.14, 0.28]}}, "non-polar orthorhombic (Pbcn)": {"search": "PET-MAD relaxed 51 starts, of which 51 kept this phase, and r²SCAN+rVV10 refined 2.", "r²SCAN+rVV10": {"a_b_c_A": [5.704, 4.875, 5.187], "volume_per_cation_site_A3": 36.06, "by_element": {"Mg": {"coordination": 5.9, "bond_A": 2.102, "bader_charge_e": 1.77}, "Hf": {"coordination": 5.7, "bond_A": 2.074, "bader_charge_e": 2.73}, "W": {"coordination": 5.6, "bond_A": 1.91, "bader_charge_e": 3.17}, "O": {"coordination": 2.8, "bond_A": 2.058, "bader_charge_e": -1.35}}}, "r²SCAN": {"a_b_c_A": [5.735, 4.878, 5.206]}, "PBEsol": {"a_b_c_A": [5.71, 4.879, 5.187]}, "LDA": {"a_b_c_A": [5.635, 4.854, 5.133]}, "gap_eV": {"r²SCAN+rVV10": 3.26, "r²SCAN": 3.27, "PBEsol": 2.92, "LDA": 2.91, "HSE06": 4.3}, "last_filled_and_first_empty_levels'_shifts_from_the_polar_phase_eV": {"HSE06": [-0.28, 0.08]}}}, "r²SCAN+rVV10_structure_of_the_polar_phase": {"cell_A": [[10.446, 0.0, 0.0], [0.0, 9.992, 0.0], [0.0, 0.0, 10.064]], "fractional_positions": {"Mg": "0.0170 0.0048 0.0075; 0.5263 0.4964 0.5080", "Hf": "0.0186 0.0104 0.4974; 0.9830 0.2377 0.2465; 0.9859 0.2365 0.7504; 0.0130 0.5101 0.0001; 0.0119 0.5088 0.5006; 0.9820 0.7473 0.2532; 0.9797 0.7465 0.7549; 0.2320 0.0111 0.2438; 0.2303 0.0092 0.7524; 0.2613 0.2371 0.9931; 0.2707 0.2424 0.4975; 0.2313 0.5054 0.7510; 0.2678 0.7482 0.9938; 0.2634 0.7421 0.5007; 0.5144 0.0100 0.0027; 0.5144 0.0081 0.4948; 0.4877 0.2460 0.2580; 0.4845 0.2406 0.7491; 0.5164 0.5069 0.9978; 0.4862 0.7389 0.2507; 0.7358 0.0120 0.2472; 0.7391 0.0108 0.7561; 0.7686 0.2408 0.0012; 0.7670 0.2422 0.5009; 0.7303 0.5104 0.2528; 0.7325 0.5056 0.7485; 0.7712 0.7479 0.0011; 0.7621 0.7400 0.4987", "W": "0.2314 0.5123 0.2484; 0.4843 0.7334 0.7412", "O": "0.1339 0.1546 0.1265; 0.1205 0.1468 0.3735; 0.1332 0.1437 0.6221; 0.1246 0.1504 0.8699; 0.0704 0.4214 0.1910; 0.1883 0.4168 0.4171; 0.0673 0.4085 0.6779; 0.1848 0.4150 0.9335; 0.1452 0.6405 0.1314; 0.1134 0.6423 0.3732; 0.1362 0.6409 0.6247; 0.1146 0.6457 0.8780; 0.0704 0.9089 0.1869; 0.1867 0.9098 0.4291; 0.0716 0.9052 0.6738; 0.1852 0.9103 0.9269; 0.3822 0.1200 0.1260; 0.3688 0.1008 0.3740; 0.3828 0.1005 0.6245; 0.3690 0.1008 0.8757; 0.3090 0.3600 0.1889; 0.4330 0.3370 0.4318; 0.3156 0.3392 0.6798; 0.4299 0.3403 0.9305; 0.3781 0.5986 0.1250; 0.3465 0.6090 0.3619; 0.3944 0.6112 0.6236; 0.3698 0.6098 0.8668; 0.3244 0.8469 0.1672; 0.4331 0.8351 0.4313; 0.3225 0.8299 0.6891; 0.4403 0.8345 0.9164; 0.6328 0.1465 0.1253; 0.6179 0.1440 0.3746; 0.6328 0.1341 0.6260; 0.6143 0.1462 0.8770; 0.5643 0.4106 0.1767; 0.6871 0.4051 0.4251; 0.5705 0.4061 0.6883; 0.6852 0.4158 0.9333; 0.6305 0.6461 0.1203; 0.6163 0.6462 0.3745; 0.6274 0.6525 0.6316; 0.6067 0.6515 0.8671; 0.5651 0.9120 0.1836; 0.6830 0.9122 0.4341; 0.5575 0.8922 0.6872; 0.6822 0.9150 0.9354; 0.8808 0.1054 0.1238; 0.8690 0.1058 0.3737; 0.8858 0.1014 0.6243; 0.8626 0.1140 0.8703; 0.8218 0.3453 0.1787; 0.9386 0.3364 0.4327; 0.8181 0.3389 0.6795; 0.9373 0.3415 0.9315; 0.8875 0.6105 0.1258; 0.8655 0.6037 0.3763; 0.8806 0.6055 0.6257; 0.8629 0.6043 0.8765; 0.8137 0.8389 0.1842; 0.9322 0.8387 0.4330; 0.8119 0.8401 0.6813; 0.9300 0.8427 0.9268"}}, "notes_on_the_results": {"doubts": ["The cell that is listed as tetragonal is so only on average. It has distorted with the cell's own period, and only 54% of the Hf and Zr that could have eight bonds keep them. An undistorted tetragonal phase would lie higher.", "In r²SCAN, the tetragonal phase distorted past our own limits for counting it as that phase. It ended 0.30 Å rms from the pure tetragonal phase, with 0 atoms over 0.7 Å from its sites, and 30% of the way to the polar phase."]}, "run_times": ["one phase's search with PET-MAD, and its r²SCAN+rVV10 relaxations in our DFT code, 20 runs (96 atoms): 150 to 1,844 s each on 8 vCPUs (AMD EPYC, AMD EPYC 9755, Intel Xeon).", "tighter r²SCAN+rVV10 relaxations of the phases in our DFT code, 15 runs (96 atoms): 61 to 151 s each on 8 vCPUs (AMD EPYC 9755, Intel Xeon 6975P-C).", "r²SCAN+rVV10 single points in our DFT code, with a search for lower electronic states and Bader charges (96 atoms): 2,118 s on 8 vCPUs (AMD EPYC 9755).", "the phases, bands and saddle relaxed again in r²SCAN, in our DFT code, with steps from PET-MAD (96 atoms): 7,384 s on 8 vCPUs (AMD EPYC 9755).", "tighter r²SCAN relaxations of the phases in our DFT code (96 atoms): 345 s on 8 vCPUs (AMD EPYC 9755).", "r²SCAN single points in our DFT code, with a search for lower electronic states (96 atoms): 1,005 s on 8 vCPUs (AMD EPYC 9755).", "the phases, bands and saddle relaxed again in PBEsol, in our DFT code, with steps from PET-MAD (96 atoms): 1,528 s on 8 vCPUs (AMD EPYC 9755).", "tighter PBEsol relaxations of the phases in our DFT code (96 atoms): 284 s on 8 vCPUs (AMD EPYC 9755).", "PBEsol single points in our DFT code, with a search for lower electronic states (96 atoms): 258 s on 8 vCPUs (AMD EPYC 9755).", "the phases, bands and saddle relaxed again in LDA, in our DFT code, with steps from PET-MAD (96 atoms): 2,259 s on 8 vCPUs (AMD EPYC 9755).", "tighter LDA relaxations of the phases in our DFT code (96 atoms): 237 s on 8 vCPUs (AMD EPYC 9755).", "LDA single points in our DFT code, with a search for lower electronic states (96 atoms): 220 s on 8 vCPUs (AMD EPYC 9755).", "HSE06 single points in our DFT code, with a search for lower electronic states, 2 runs (96 atoms): 80 to 81 s each on one H100.", "r²SCAN+rVV10 single points in our DFT code, with a search for lower electronic states, 2 runs (96 atoms): 356 to 364 s each on 8 vCPUs (AMD EPYC 9755)."]}